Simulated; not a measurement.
{"formula": "Mg2Ge", "space_group": "Pnma", "property": "plasma frequency and Fermi velocity", "method": {"name": "r²SCAN", "program": "The DFT code and BoltzTraP2 26.3.1", "known_error": "In our tests on 28 metals, its plasma frequencies missed the measured ones by 13% in the median and were mostly too high, most of all in the magnets Fe and FeSn, at 1.7 and 2.6 times the measured."}, "notes": ["BoltzTraP2 interpolated the bands from 385 irreducible k-points. The sums over the Fermi surface are at 300 K, without spin–orbit coupling. The plasma frequency is Drude's, unscreened. All electrons are taken to have one mean free path λ, which isn't calculated. Correlations that make electrons heavier are left out."], "values": {"plasma_frequency_eV": 2.13, "rms_fermi_velocity_1e5_m_per_s": 5.39, "resistivity_times_mean_free_path_1e-16_ohm_m2": 63.5, "lowest_plasma_frequency_eV": 1.78, "highest_plasma_frequency_eV": 2.37, "resistivity_times_mean_free_path_along_best_axis_1e-16_ohm_m2": 53.0, "resistivity_times_mean_free_path_along_worst_axis_1e-16_ohm_m2": 84.2}, "structure": {"cell": {"a": 7.049, "b": 4.221, "c": 8.043}, "sites": [["Mg", "4c", 0.0312, 0.25, 0.1659], ["Mg", "4c", 0.1399, 0.25, 0.5617], ["Ge", "4c", 0.2524, 0.25, 0.8761]], "relaxed_in": "r²SCAN", "starting_structure": "a calculated one from the Open Quantum Materials Database"}, "ground_state": {"method": "r²SCAN", "program": "dft", "energy_above_hull_meV_per_atom": 93, "magnetic_order": "none"}, "notes_on_the_results": {"notes": ["The plasma frequency is 2.37 eV along a, 2.18 along b and 1.78 along c, with a root mean square of 2.13. On their own k-mesh, these sums have 0.12 states per eV and atom at the Fermi level.", "The resistivity times λ is 53.0 × 10⁻¹⁶ Ω m² along a, 60.7 along b and 84.2 along c, with a harmonic mean of 63.5.", "The remaining notes are on the crystal's structure and ground state.", "The crystal lies 93 meV per atom above another structure of this formula, a measured one (COD 9009014) in space group Fm-3m."]}, "run_times": {"this_property": ["r²SCAN single point with band energies, 5 runs (12 atoms, 200 k-points): from 6 s (bands at 69 k-points) to 13 s (bands at 385 k-points) on 16 vCPUs, summing to 52 s.", "BoltzTraP2, band interpolation and Boltzmann transport, 3 runs (12 atoms, 9 bands): from 5 s (69 irreducible k-points) to 5 s (385 irreducible k-points) on 4 vCPUs (AMD EPYC), summing to 15 s.", "Together these used 15 vCPU-minutes."]}}